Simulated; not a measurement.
{"formula": "SrZnOSe", "space_group": "P6_3mc", "property": "refractive index and optical absorption", "method": {"name": "r²SCAN by independent particles, moved to HSE06's gap, without excitons, local fields, phonons or spin–orbit coupling", "program": "dft", "known_error": "In our tests on 54 crystals with direct gaps over 1.2 eV, it missed the refractive index measured below the gap by 3% on average, while Abbe numbers were about a quarter too high, and absorption near the edge was often only half the measured."}, "notes": ["The onsets share the error of HSE06's gap. In our tests on 150 semiconductors to which it gave 1 to 4 eV, HSE06 missed the measured gap by 0.3 eV on average, and was up to about 1 eV too narrow in ionic ones.", "The remaining notes are on the crystal's structure and ground state.", "The gap in r²SCAN is typically 20 to 30% too narrow, by our tests."], "caution": "Some of these results are doubtful; see the notes after them.", "structure": {"cell": {"a": 4.02, "c": 11.805}, "sites": [["Sr", "2b", "1/3", "2/3", 0], ["Zn", "2a", 0, 0, 0.2187], ["O", "2a", 0, 0, 0.0588], ["Se", "2b", "1/3", "2/3", 0.2977]], "relaxed_in": "r²SCAN", "starting_structure": "a calculated one, made by putting other elements into a structure from the Materials Project or the Crystallography Open Database and relaxing it with the learned potential PET-OMat"}, "values": {"refractive_index_at_long_wavelengths": 2.16, "electronic_permittivity": 4.68, "refractive_index_at_589_nm": 2.26, "refractive_index_at_589_nm_by_polarisation": {"across c": 2.33, "along c": 2.12}, "birefringence_at_long_wavelengths": 0.165, "birefringence_at_589_nm": 0.209, "abbe_number": 16, "onset_of_direct_absorption_at_1_per_μm_eV": 3.21, "onset_above_band_gap_eV": 0.02, "onset_of_direct_absorption_at_10_per_μm_eV": 3.86, "direct_absorption_at_589_nm_per_μm": 0, "efficiency_of_an_ideal_solar_cell_0.5_μm_thick_by_direct_absorption_percent": 2.7}, "ground_state": {"method": "r²SCAN", "program": "dft", "energy_above_hull_meV_per_atom": 0, "magnetic_order": "none"}, "notes_on_the_results": {"notes": ["Every transition is moved up by 0.55 eV, which makes the least direct gap 3.19 eV, as in HSE06. That is also its band gap.", "The transition across r²SCAN's least direct gap, at Γ, is allowed: its Kane energy 2|p|²/m is 8.6 eV, as a mean over polarisations (13 across c and 0.00 along c). That is summed over the 2 transitions within about 0.03 eV of the lowest.", "Some polarisation reaches 1 per μm at 3.20 eV, and at 3.46 eV all of them do, a spread of 0.26 eV. By axis, it is first reached at 3.20 eV across c and 3.46 eV along c.", "Up to 10 eV, the mean ε₂, smoothed, has peaks of 7.4 at 5.4 eV, 7.8 at 6.4 eV, 9.4 at 7.4 eV and 7.5 at 8.0 eV.", "Sunlight (AM1.5G) offers 1.1 mA/cm² above the band gap of 3.19 eV, of which a film 500 nm thick on a mirror, with no reflection at its front, absorbs 1.0. With only the radiative loss of a perfect absorber with that gap, a film's efficiency would be 2.7%.", "Spin–orbit coupling, which is left out, narrows the least direct gap by 0.13 eV, and may move the onsets by as much."]}, "run_times": {"this_property": ["HSE06 single point (8 atoms, 72 k-points): 19 s on 16 vCPUs (Intel Xeon).", "r²SCAN single point with independent-particle optics, 2 runs (8 atoms, 147 k-points): 20 s (1 k-point for the optics, 26 empty bands) and 5.0 min (43 empty bands) on 4 vCPUs (Intel Xeon).", "Together these used 26 vCPU-minutes."]}}